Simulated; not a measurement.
{"material": "amorphous SiO₂/largely crystalline HfO₂ with an oxide layer of 50% B and 50% Ba, at 10.9×10¹⁴ cations/cm²", "family": "thinner and thicker dipole layers between amorphous silica and largely crystalline hafnia", "design": {"dopant": "B", "codopant": "Ba", "share": 50, "cations": 12}, "added_cations_1e14_per_cm2": {"B": 5.44, "Ba": 5.44}, "method": "Learned potentials made this structure. NEP89 quenched the two films, and PET-MAD relaxed them, and then, with every mass set to 25 u, melted the middle of the stack at 5000 K, held it at 3200 K for 4.5 ps, cooled it to 1400 K in 9 ps and then to 100 K, and relaxed it. r²SCAN at 500 eV (PAW, Γ point, dipole correction) then relaxed it for up to 12 steps, towards 0.12 eV/Å. Atoms tagged 0 stayed where the potentials put them, and those tagged 2 moved as one body. The undoped stacks' and crystalline oxides' values were calculated beforehand in the DFT code, with the same PAW files. A threshold shift is the vacuum step of a blank, which is the same stack with a layer of HfO₂, less this stack's. The blank's layer has as many cations as this one. What HSE06 adds to the blank is taken from a blank with eight. No cell was tested for whether bonds still join the silica to the hafnia.", "check_against_measurements": "At this dose the method failed its check. With La, Al and Y, mean shifts from the blank were 0.37 V off, where predicting no shift gives 0.29, though the three came out in the measured order. From the stack with no layer, which wasn't the check's zero, they were 0.20 V off. The measured values were interpolated or scaled from other doses, and the other elements and quantities are unchecked at this one. No measured shift was compared for B. No measured shift was compared for Ba.", "limits": "There is no silicon channel, gate metal or fixed charge, and the layer was put at the interface by hand. The potentials have no explicit long-range electrostatics. PET-MAD's energies favour large dipoles more than r²SCAN's do, so it probably exaggerates differences between layers. The slab's free faces can set its gap. The melt's height is fixed by an assumed volume for each oxide, which the added thickness mostly repeats.", "note": "This is one small glass. Its step scatters from glass to glass by 0.6 to 1.2 V, depending on the layer, so only the mean of many is a prediction. A state's shares are as the DFT code divides it among the atoms, and another division would give other shares.", "zero_of_the_shifts": "The blank only adds HfO₂ to HfO₂, which should shift nothing, yet its vacuum step lies 0.41 ± 0.05 V from that of the stack with no layer, for an unknown cause. So the zero of these shifts is unsure by about that much, and those from the blank were mostly more negative than the measured ones.", "threshold_shift_of_all_cells_V": {"mean": -1.171, "standard_error": 0.091, "cells": 126, "mean_from_the_stack_with_no_layer": -0.758}, "r2SCAN": {"vacuum_step_hafnia_less_silica_eV": -0.551, "slab_gap_eV": 3.789, "highest_filled_state_shares": {"O": 0.94, "Si": 0.0, "Hf": 0.04, "Ba": 0.01, "B": 0.0}, "lowest_empty_state_shares": {"O": 0.41, "Si": 0.0, "Hf": 0.58, "Ba": 0.0, "B": 0.0}, "threshold_shift_V": -1.253, "largest_force_left_eV_per_angstrom": 0.11, "dopants": {"B": {"effective_coordination_number": 3.12, "oxygen_bond_angstrom": 1.387, "share_of_its_oxygens_on_Si": 0.13, "share_of_its_oxygens_on_Hf": 0.6}, "Ba": {"effective_coordination_number": 5.79, "oxygen_bond_angstrom": 2.716, "share_of_its_oxygens_on_Si": 0.55, "share_of_its_oxygens_on_Hf": 0.42}}, "Si_O_Si_bridges": 42, "oxygens_on_one_Si": 12, "O_O_bonds": 0}, "structure_from_the_learned_potentials": {"cell_angstrom": [10.5, 10.5, 30.0], "elements": "O O Si O O O O O O Si Si O Si Si Si O O O Si O O O Si O O O Si Si O O Si O O O Si O Si O O Si O O O O O Si O Si O Si Si O O Si Si Si O O O O O Si O O O O Si Si O O O O Hf Hf O Hf O O Hf O Hf O O Hf Hf O Hf O Hf O O O O O O Hf O O O O O Hf O Hf O O Hf Hf O O Hf O O O O O O O O O Hf O O O O Hf O O Hf Hf Hf O O Hf O Hf Hf O O O O O Hf O O Ba B O O O Ba B O O O B O B O Ba Ba O O O B O B Ba O Ba O", "tags": "100001000111110101000100000111101001000111011101100111001001000100101010111212121111222121222211111122111121212122212122121122121111222222221122111111111111111111111111111", "positions_angstrom": [[5.286, 4.058, 9.958], [2.27, 1.735, 8.19], [4.449, 5.534, 5.993], [8.019, 7.15, 5.0], [8.524, 3.012, 6.225], [1.28, 3.859, 9.854], [5.318, 6.712, 5.252], [0.569, 9.319, 8.44], [6.514, 10.289, 7.49], [3.02, 0.818, 9.3], [2.93, 10.224, 11.942], [5.753, 8.404, 9.435], [3.571, 2.365, 13.352], [7.407, 9.822, 14.298], [6.81, 8.898, 8.308], [8.018, 6.407, 11.822], [5.598, 1.404, 5.627], [8.344, 9.027, 8.96], [6.651, 0.181, 5.892], [6.735, 7.722, 7.198], [9.37, 0.597, 7.644], [0.308, 6.8, 16.186], [8.494, 4.187, 7.337], [1.124, 5.967, 8.116], [9.398, 8.479, 6.691], [2.342, 7.92, 6.969], [1.857, 1.486, 6.603], [0.271, 4.749, 9.063], [4.352, 1.487, 9.927], [7.915, 4.552, 15.923], [7.35, 0.672, 11.663], [7.057, 4.287, 8.038], [6.79, 6.237, 14.214], [2.818, 5.676, 5.899], [5.484, 4.293, 8.382], [4.472, 3.081, 12.144], [4.62, 2.615, 6.125], [8.17, 0.663, 5.456], [8.886, 5.684, 6.921], [5.421, 8.73, 10.995], [1.738, 9.516, 12.822], [3.865, 9.096, 11.271], [1.88, 10.378, 6.371], [5.548, 5.532, 16.434], [9.775, 5.605, 10.104], [9.425, 5.502, 11.739], [4.791, 5.529, 7.588], [7.016, 5.925, 15.857], [6.337, 10.015, 11.205], [1.972, 9.331, 7.604], [1.638, 6.504, 6.649], [9.17, 4.07, 12.419], [6.029, 2.582, 17.182], [7.073, 7.154, 12.905], [9.27, 1.555, 6.321], [6.573, 7.714, 5.578], [0.027, 6.342, 12.541], [0.367, 1.914, 6.044], [4.869, 4.063, 5.393], [6.651, 2.08, 11.142], [4.868, 2.918, 7.727], [9.285, 6.987, 6.039], [3.149, 9.836, 8.596], [7.825, 8.549, 13.297], [9.59, 3.572, 8.365], [6.321, 9.27, 5.106], [5.158, 2.648, 10.758], [9.541, 9.507, 7.947], [2.147, 0.463, 10.679], [3.066, 2.214, 5.806], [4.43, 2.507, 14.683], [0.346, 6.641, 5.648], [5.255, 4.06, 20.97], [8.642, 2.058, 20.478], [8.277, 4.466, 18.765], [3.219, 0.942, 23.463], [2.931, 3.768, 17.343], [8.469, 10.034, 22.984], [4.689, 7.058, 20.311], [6.718, 7.629, 24.997], [9.354, 6.113, 17.734], [4.881, 5.333, 19.332], [9.841, 3.558, 21.011], [4.772, 4.153, 17.657], [10.218, 6.19, 23.474], [3.215, 4.816, 24.947], [8.472, 3.525, 24.57], [2.121, 8.295, 16.98], [4.97, 8.777, 24.568], [3.08, 7.683, 19.111], [1.47, 7.306, 23.181], [4.967, 2.06, 23.177], [4.969, 7.308, 23.179], [3.217, 10.066, 24.931], [0.774, 8.702, 20.737], [8.406, 5.181, 20.707], [0.292, 7.064, 18.684], [1.505, 8.149, 14.716], [7.18, 3.464, 21.054], [1.59, 2.015, 19.811], [10.217, 7.628, 24.997], [3.219, 6.189, 23.474], [3.296, 0.499, 21.323], [1.502, 3.541, 21.144], [7.413, 1.77, 18.832], [10.102, 0.765, 21.248], [6.718, 6.192, 23.471], [5.158, 0.131, 20.605], [10.223, 2.375, 24.99], [5.354, 0.592, 18.674], [8.469, 8.78, 24.569], [10.268, 4.21, 17.127], [8.474, 4.784, 22.991], [1.473, 2.06, 23.172], [1.464, 10.031, 22.983], [6.884, 0.808, 21.296], [6.721, 10.072, 24.94], [5.643, 8.771, 20.348], [4.974, 10.032, 22.985], [10.224, 4.818, 24.948], [1.484, 0.031, 20.583], [3.219, 2.372, 24.997], [6.422, 6.003, 21.305], [10.166, 6.172, 21.385], [4.964, 4.782, 22.991], [4.968, 3.525, 24.572], [5.202, 2.821, 19.346], [6.719, 4.818, 24.942], [1.267, 6.819, 20.304], [8.383, 2.982, 17.394], [1.154, 3.063, 18.069], [3.434, 3.42, 21.401], [8.467, 7.309, 23.18], [10.221, 0.94, 23.464], [6.719, 2.378, 24.993], [1.469, 8.775, 24.568], [6.719, 0.943, 23.465], [3.221, 7.626, 25.0], [10.218, 10.07, 24.939], [8.47, 2.06, 23.177], [8.358, 6.758, 19.454], [2.216, 9.874, 18.772], [1.472, 3.524, 24.57], [1.469, 4.78, 22.989], [3.172, 6.399, 21.369], [8.574, 8.893, 20.614], [9.264, 0.943, 15.118], [7.204, 0.67, 13.304], [7.897, 7.012, 16.636], [9.776, 2.106, 18.617], [0.592, 4.707, 14.528], [1.707, 9.371, 14.221], [0.021, 1.303, 14.641], [8.475, 1.88, 15.666], [8.883, 10.141, 14.953], [2.417, 8.619, 18.291], [3.707, 0.745, 12.879], [1.132, 1.039, 15.43], [1.452, 4.712, 19.595], [4.349, 0.409, 16.249], [0.238, 2.28, 11.436], [5.742, 7.543, 12.049], [1.932, 10.461, 15.032], [2.064, 2.857, 13.322], [6.003, 1.885, 18.535], [1.421, 1.698, 16.544], [1.254, 7.724, 16.061], [6.824, 3.292, 13.88], [8.854, 0.449, 11.247], [10.016, 8.568, 11.414], [6.141, 9.571, 15.165]]}, "structure_after_r2SCAN": {"cell_angstrom": [10.5, 10.5, 30.0], "elements": "O O Si O O O O O O Si Si O Si Si Si O O O Si O O O Si O O O Si Si O O Si O O O Si O Si O O Si O O O O O Si O Si O Si Si O O Si Si Si O O O O O Si O O O O Si Si O O O O Hf Hf O Hf O O Hf O Hf O O Hf Hf O Hf O Hf O O O O O O Hf O O O O O Hf O Hf O O Hf Hf O O Hf O O O O O O O O O Hf O O O O Hf O O Hf Hf Hf O O Hf O Hf Hf O O O O O Hf O O Ba B O O O Ba B O O O B O B O Ba Ba O O O B O B Ba O Ba O", "tags": "100001000111110101000100000111101001000111011101100111001001000100101010111212121111222121222211111122111121212122212122121122121111222222221122111111111111111111111111111", "positions_angstrom": [[5.256, 4.125, 9.945], [2.27, 1.735, 8.19], [4.449, 5.534, 5.993], [8.019, 7.15, 5.0], [8.524, 3.012, 6.225], [1.286, 3.871, 9.859], [5.318, 6.712, 5.252], [0.569, 9.319, 8.44], [6.514, 10.289, 7.49], [3.04, 0.841, 9.292], [2.975, 10.393, 11.934], [5.746, 8.482, 9.447], [3.642, 2.514, 13.355], [7.481, 10.04, 14.287], [6.81, 8.898, 8.308], [8.153, 6.657, 11.781], [5.598, 1.404, 5.627], [8.345, 9.025, 8.954], [6.651, 0.181, 5.892], [6.735, 7.722, 7.198], [9.37, 0.597, 7.644], [0.398, 7.168, 16.144], [8.494, 4.187, 7.337], [1.124, 5.967, 8.116], [9.398, 8.479, 6.691], [2.342, 7.92, 6.969], [1.857, 1.486, 6.603], [0.272, 4.747, 9.06], [4.362, 1.533, 9.935], [8.011, 4.852, 15.872], [7.401, 0.814, 11.618], [7.057, 4.287, 8.038], [6.895, 6.45, 14.15], [2.818, 5.676, 5.899], [5.484, 4.293, 8.382], [4.496, 3.218, 12.12], [4.62, 2.615, 6.125], [8.17, 0.663, 5.456], [8.886, 5.684, 6.921], [5.453, 8.87, 11.0], [1.746, 9.81, 12.836], [3.899, 9.232, 11.304], [1.88, 10.378, 6.371], [5.644, 5.86, 16.367], [9.783, 5.641, 10.055], [9.495, 5.653, 11.696], [4.791, 5.529, 7.588], [7.117, 6.218, 15.793], [6.377, 10.148, 11.19], [1.972, 9.331, 7.604], [1.638, 6.504, 6.649], [9.205, 4.26, 12.434], [6.137, 2.967, 17.134], [7.187, 7.374, 12.865], [9.27, 1.555, 6.321], [6.573, 7.714, 5.578], [0.161, 6.481, 12.426], [0.367, 1.914, 6.044], [4.869, 4.063, 5.393], [6.673, 2.199, 11.092], [4.868, 2.918, 7.727], [9.285, 6.987, 6.039], [3.149, 9.836, 8.596], [7.922, 8.772, 13.281], [9.59, 3.572, 8.365], [6.321, 9.27, 5.106], [5.163, 2.72, 10.752], [9.541, 9.507, 7.947], [2.151, 0.55, 10.66], [3.066, 2.214, 5.806], [4.529, 2.668, 14.66], [0.346, 6.641, 5.648], [5.399, 4.505, 20.915], [8.777, 2.505, 20.444], [8.444, 4.864, 18.721], [3.379, 1.425, 23.387], [3.032, 4.171, 17.252], [8.628, 10.517, 22.908], [4.86, 7.49, 20.222], [6.877, 8.112, 24.921], [9.479, 6.514, 17.671], [5.022, 5.751, 19.254], [9.987, 4.004, 20.946], [4.867, 4.524, 17.625], [10.378, 6.673, 23.398], [3.374, 5.298, 24.872], [8.632, 4.008, 24.494], [2.19, 8.698, 16.958], [5.13, 9.26, 24.492], [3.23, 8.129, 19.043], [1.63, 7.789, 23.106], [5.127, 2.543, 23.101], [5.129, 7.791, 23.103], [3.376, 10.549, 24.855], [0.922, 9.151, 20.617], [8.551, 5.633, 20.642], [0.429, 7.452, 18.624], [1.658, 8.441, 14.7], [7.317, 3.913, 21.008], [1.738, 2.45, 19.752], [10.377, 8.111, 24.921], [3.378, 6.672, 23.398], [3.447, 0.934, 21.25], [1.651, 3.982, 21.087], [7.541, 2.204, 18.802], [10.262, 1.223, 21.188], [6.878, 6.675, 23.395], [5.316, 0.576, 20.559], [10.382, 2.858, 24.914], [5.504, 0.997, 18.615], [8.628, 9.262, 24.493], [10.39, 4.616, 17.059], [8.633, 5.267, 22.915], [1.632, 2.542, 23.096], [1.624, 10.514, 22.908], [7.039, 1.257, 21.235], [6.881, 10.554, 24.864], [5.78, 9.22, 20.294], [5.134, 10.515, 22.909], [10.383, 5.301, 24.872], [1.636, 0.479, 20.526], [3.378, 2.855, 24.921], [6.571, 6.47, 21.22], [10.309, 6.648, 21.304], [5.124, 5.265, 22.915], [5.128, 4.008, 24.496], [5.325, 3.222, 19.312], [6.879, 5.301, 24.866], [1.423, 7.254, 20.224], [8.503, 3.362, 17.355], [1.264, 3.469, 18.012], [3.577, 3.86, 21.356], [8.627, 7.792, 23.104], [10.38, 1.423, 23.388], [6.878, 2.861, 24.917], [1.629, 9.258, 24.492], [6.878, 1.426, 23.389], [3.381, 8.109, 24.924], [10.378, 10.552, 24.863], [8.63, 2.542, 23.101], [8.473, 7.188, 19.363], [2.387, 10.329, 18.69], [1.631, 4.007, 24.494], [1.629, 5.263, 22.913], [3.349, 6.86, 21.292], [8.736, 9.323, 20.572], [9.314, 1.2, 15.12], [7.322, 0.87, 13.261], [7.995, 7.338, 16.519], [9.916, 2.5, 18.553], [0.793, 5.03, 14.52], [1.781, 9.685, 14.235], [0.054, 1.526, 14.57], [8.569, 2.168, 15.667], [8.913, 10.395, 15.012], [2.544, 9.053, 18.247], [3.784, 0.908, 12.844], [1.193, 1.387, 15.362], [1.591, 5.133, 19.529], [4.438, 0.657, 16.293], [0.271, 2.395, 11.574], [5.825, 7.699, 12.044], [1.995, 10.78, 15.033], [2.134, 3.0, 13.364], [6.134, 2.295, 18.485], [1.468, 2.128, 16.428], [1.366, 8.077, 16.049], [6.893, 3.5, 13.902], [8.893, 0.589, 11.155], [10.122, 8.759, 11.453], [6.183, 9.794, 15.107]]}, "run_times": ["melt and quench of 2 cells with the learned potential PET-MAD, 64 runs (171 atoms): 2,115 to 7,243 s each on 4 vCPUs (AMD EPYC, Intel Xeon).", "r²SCAN relaxation, 126 runs (171 atoms): 145 to 894 s each on 16 vCPUs (AMD EPYC, Intel Xeon).", "HSE06 single point, 4 runs (171 atoms): 556 to 896 s each on 16 vCPUs (AMD EPYC, Intel Xeon)."]}